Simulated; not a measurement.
{"formula": "CsBeP", "space_group": "P4/nmm", "property": "relaxed structure and formation energy", "method": {"name": "r²SCAN+rVV10", "program": "dft", "known_error": "On layered crystals in our tests, it missed measured formation enthalpies by 0.08 eV per atom and volumes by 1.9% on average. Its competing phases and elements may have used any of our builds. Put on one zero, their energies agreed within 0.13 meV per atom in nine of ten, but about one magnetic run in fifty ended in another state."}, "notes": ["A learned potential took the relaxation's first steps, and DFT finished it. No distortion of lower symmetry was looked for, except any that an order of spins or orbitals brings, so the crystal may be unstable against one.", "The hull is built from a list of measured and predicted phases of these elements, in the same method. Most of those were relaxed by a learned potential and then loosely by DFT, which in a few left the potential's cell as it was.", "The states at the Fermi level are averaged over about 0.1 eV.", "The formation energy is relative to bcc Cs, hcp Be and black P (measured enthalpies usually start from red P or else from white P, which lies higher)."], "values": {"formation_energy_eV_per_atom": -0.461, "energy_above_hull_meV_per_atom": 157, "cohesive_energy_eV_per_atom": 3.2, "band_gap_eV": 0.0, "states_at_fermi_level_per_eV_per_atom": 0.33, "unenhanced_sommerfeld_coefficient_mJ_per_K2_per_mol_of_atoms": 0.78, "density_g_per_cm3": 3.16, "volume_Å3_per_atom": 30.3, "magnetic_order": "none", "dimensions_of_bonding": 2, "is_polar": false, "nearest_neighbours_Å": {"Be–P": 2.27, "Cs–P": 3.37}, "neighbours": {"Cs": "4 P at 3.37 Å [CsP₄, all to one side, with angles of 69 and 106°]", "Be": "4 P at 2.27 Å [BeP₄ tetrahedron, angles 107 to 115°]", "P": "4 Be at 2.27 Å and 4 Cs at 3.37 Å [PBe₄Cs₄ square antiprism]"}, "shortest_distances_of_other_pairs_Å": {"Be–Be": 2.7, "Cs–Be": 3.76, "Cs–Cs": 3.82}, "lowest_mixture_of_other_formulas": [{"formula": "CsBe4P3", "space_group": "P4/mmm", "share_of_atoms": 0.533, "formation_energy_eV_per_atom": -0.474, "structure_is_by_analogy": true}, {"formula": "Cs4BeP2", "space_group": "R-3m", "share_of_atoms": 0.467, "formation_energy_eV_per_atom": -0.53, "structure_is_by_analogy": true}], "energy_above_that_mixture_meV_per_atom": 39}, "structure": {"origin_choice": 2, "cell": {"a": 3.824, "c": 12.434}, "sites": [["Cs", "2c", 0.25, 0.25, 0.2602], ["Be", "2a", 0.75, 0.25, 0], ["P", "2c", 0.25, 0.25, 0.9022]], "relaxed_in": "r²SCAN+rVV10", "before_relaxation": {"source": "a calculated one, made by putting other elements into a structure from the Materials Project or the Crystallography Open Database and relaxing it with the learned potential PET-OMat", "space_group": "P4/nmm", "origin_choice": 2, "cell": {"a": 3.888, "c": 11.51}, "sites": [["Cs", "2c", 0.25, 0.25, 0.2725], ["Be", "2a", 0.75, 0.25, 0], ["P", "2c", 0.25, 0.25, 0.897]]}}, "notes_on_the_results": {"notes": ["Through its 4 P, Be shares edges with 4 Be, and corners with 4 Be (Be–P–Be 115°). That count leaves out Cs.", "The strongest bonds, judged by their lengths, form layers, and the shortest contact between those is Cs–Cs at 6.55 Å.", "The crystal lies 157 meV per atom above another structure of this formula, one from OQMD in space group C2/m. That structure has a formation energy of −0.617 eV per atom and 26.9 Å³ per atom, and is listed with 6 atoms in its primitive cell. On its own mesh of k-points, that structure's gap is 2.1 eV in r²SCAN+rVV10.", "No moments survive from a start with parallel spins."]}, "run_times": {"relaxation_and_ground_state": ["The learned potential PET-MAD, first guess at the structure, which DFT may not use (6 atoms): 18 s on 4 vCPUs (Intel Xeon).", "r²SCAN+rVV10 single point, 3 runs (6 atoms): from 9 s (243 k-points, light settings) to 13 s (243 k-points, spin-polarised, light settings) on 4 vCPUs (Intel Xeon), summing to 32 s.", "r²SCAN+rVV10 relaxation, 2 runs (6 atoms): 17 s (196 k-points, 5 steps) and 28 s (256 k-points, 8 steps) on 4 vCPUs (Intel Xeon).", "r²SCAN+rVV10 relaxation (6 atoms, 486 k-points, 6 steps): 16 s on 16 vCPUs (Intel Xeon).", "r²SCAN+rVV10 single point with band energies (6 atoms, 256 k-points, bands at 126 k-points): 8 s on 16 vCPUs (Intel Xeon).", "Together these used 13 vCPU-minutes."]}}